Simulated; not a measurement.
{"formula": "BaAu3Ge", "space_group": "P4/nmm", "property": "Bader charges", "method": {"name": "r²SCAN, with Bader's analysis of the density", "program": "our DFT code", "known_error": "In our tests on over 100 crystals, our DFT code's and VASP's mean charges of an element differed by 0.01 e in the median, and by about 0.3 e at most, in perchlorates, where our DFT code's match a calculation with all the electrons."}, "notes": ["Sites are numbered by element in the order of the structure's list, and are given only where an element's atoms differ by 0.05 e or more.", "A Bader charge is not an oxidation state: in a salt it's usually smaller, and in an alloy it also counts how the atoms share the space.", "Our own script averages the atoms' charges, and gives any maximum of the density on a bond between two like atoms of a non-metal or metalloid to those atoms.", "Electrons between the atoms, as in an electride, count as an atom's unless the density has a maximum there.", "The values leave out spin–orbit coupling."], "values": {"mean_charges_e": {"Ba": 1.39, "Au": -0.54, "Ge": 0.23}, "charges_of_unlike_sites_e": {"Au1": -0.61, "Au2": -0.51}, "mean_basin_volumes_Å3": {"Ba": 25.4, "Au": 25.0, "Ge": 17.2}}, "structure": {"origin_choice": 2, "cell": {"a": 6.538, "c": 5.498}, "sites": [["Ba", "2a", 0.75, 0.25, 0], ["Au", "2c", 0.25, 0.25, 0.1764], ["Au", "4e", 0, 0, 0.5], ["Ge", "2c", 0.25, 0.25, 0.7145]], "relaxed_in": "r²SCAN", "starting_structure": "a calculated one from the Materials Cloud three-dimensional crystals database, as copied in the data set Massive Atomic Diversity"}, "ground_state": {"method": "r²SCAN", "program": "our DFT code", "energy_above_hull_meV_per_atom": 0, "magnetic_order": "none"}, "run_times": {"this_property": ["Our DFT code, r²SCAN single point with Bader charges (10 atoms, 384 k-points): 29 s on 4 vCPUs (AMD EPYC)."]}}